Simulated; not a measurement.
{"formula": "BaAuSb", "space_group": "P6_3/mmc", "property": "Seebeck coefficient against doping and temperature", "of": {"carriers": "electrons"}, "method": {"name": "Boltzmann equation at a constant relaxation time, on HSE06's bands with spin–orbit coupling, as our own script fitted them to its levels and r²SCAN's", "program": "The DFT code and BoltzTraP2 26.3.1", "known_error": "In our tests on five undoped semimetals at 300 K, it had the wrong sign in two, and missed the measured coefficients by 8 to 79 μV/K, while it gave another, Fe₂VAl, a false gap of about 1 eV. In later tests with the DFT code on ScAs and WSi₂, whose bands overlap by over 1 eV, it had the right signs, and missed their small coefficients by up to 7 μV/K. Our only test on a doped crystal whose bands overlap by over 0.1 eV in r²SCAN was Cu₃SbSe₄, which is really a semiconductor, and there it missed measured coefficients by up to 370 μV/K."}, "notes": ["BoltzTraP2 interpolated the bands from 149 k-points that symmetry leaves distinct, and misses further points near the edges by about 13 meV.", "Each mass is that of one parabolic band with as many electrons and the same conductivity or Seebeck coefficient. Those are of the electrons alone, and count the undoped crystal's own among them.", "While one sign of carrier conducts, the coefficient depends on how the relaxation time changes with energy, and not on its length. The second set of values has scattering in proportion to the density of states, which in doped crystals missed measurements by more, nearly always falling short, and sometimes had the wrong sign. Among undoped semimetals it had the measured sign in CoSi, NbP, NbAs, TaAs and ScAs, but on r²SCAN's bands not in Fe₂VAl.", "Doping only moves the Fermi level in the static crystal's bands, which is crude at 10²¹ per cm³. Phonon drag and polarons are left out, and whether the crystal can be so doped or so heated isn't calculated."], "caution": "Some of these results are doubtful; see the notes after them.", "structure": {"cell": {"a": 4.779, "c": 9.3}, "sites": [["Ba", "2a", 0, 0, 0], ["Au", "2c", "1/3", "2/3", 0.25], ["Sb", "2d", "1/3", "2/3", 0.75]], "relaxed_in": "r²SCAN+rVV10", "starting_structure": "a measured one from the Crystallography Open Database"}, "values": {"seebeck_coefficient_microvolt_per_K": null}, "ground_state": {"method": "r²SCAN+rVV10", "program": "dft", "energy_above_hull_meV_per_atom": 0, "magnetic_order": "none"}, "notes_on_the_results": {"notes": ["The fit to HSE06's levels misses by more than our check allows. The interpolation misses further points near the edges by about 13 meV, which is more than our check allows. So the figures are only a guide, and aren't counted as this crystal's values.", "The bands are r²SCAN's, corrected by a fit to HSE06's own levels at 65 k-points. Near the edges the fit misses a point that is left out of it by about 57 meV, on average.", "The bands have an overlap of 0.03 eV, against an overlap of 0.25 eV in r²SCAN with spin–orbit coupling. A narrow gap or an overlap can change much with the method, and these results with it.", "Within 0.3 eV of their bottom, the conduction bands have minima at a point near k = (0, 0, 0.4) (2 valleys), at Γ (one valley, 0.07 eV higher) and at M (3 valleys, 0.22 eV higher). Here k is in the reciprocal axes of the conventional cell. Near the valence band's top the fit misses one of HSE06's own levels by 223 meV. Near the conduction band's bottom the fit misses one of HSE06's own levels by 56 meV, so a valley there may be only the fit's, and the electrons' masses and coefficients may be well off. Valleys with a barrier of under 15 meV between them count as one.", "If the real crystal has a gap, even HSE06 may leave it too narrow or closed, since the structure was relaxed without one, which can move the bonds that set it.", "The undoped crystal's own electrons and holes change the coefficient by 10 μV/K or more up to 10¹⁹ per cm³ at 300 K, up to 10¹⁹ at 600 K and up to 10²⁰ at 900 K, and the second set's often at heavier doping and lower temperature too. Those values, of which some even have their sign reversed, hang on the overlap, and on giving electrons and holes the same relaxation time.", "The undoped values hang on the overlap, and the coefficient above all on the assumption that electrons and holes have the same relaxation time.", "The values without an axis are for grains of all orientations side by side. It can conduct under 5% as well along c as it does at best, so the coefficient there is of little use, and a few carriers of the other sign can set it.", "The highest power factor is sought among the dopings of 10¹⁷ to 10²¹ per cm³ that give the coefficient the carriers' own sign, and leave the Fermi level within 0.5 eV of the overlap. At 600 and 900 K it is still rising at one of those limits. At 600 and 900 K its coefficient is under 100 μV/K in size, so the carriers' own conduction of heat would leave a poor thermoelectric.", "The remaining notes are on the crystal's structure and ground state.", "Learned potentials relaxed some other structures of this formula and put them higher, and DFT didn't calculate them, so one may still be lower."]}, "run_times": {"this_property": ["r²SCAN single point, 3 runs (6 atoms): from 8 s (75 k-points) to 12 s (726 k-points) on 4 vCPUs (AMD EPYC), summing to 29 s.", "r²SCAN single point with band energies, 3 runs (6 atoms, 320 k-points): from 8 s (bands at 21 k-points) to 19 s (bands at 114 k-points) on 4 vCPUs (AMD EPYC), summing to 39 s.", "r²SCAN single point with band energies (6 atoms, 320 k-points, bands at 309 k-points): 9 s on 16 vCPUs (AMD EPYC).", "r²SCAN+SOC single point with band energies, 6 runs (6 atoms, 405 k-points): from 11 s (bands at 5 k-points) to 49 s (bands at 123 k-points) on 16 vCPUs (AMD EPYC), summing to 2.0 min.", "Gaussian-process model of a hybrid's correction to the bands, 5 runs: 1 s each on 4 vCPUs, summing to 5 s.", "HSE06+SOC single point with band energies, 4 runs (6 atoms, 32 k-points, light settings): from 70 s to 2.0 min (both of those: bands at 13 k-points) on 16 vCPUs (AMD EPYC), summing to 6.2 min.", "BoltzTraP2, band interpolation and Boltzmann transport (6 atoms, 7 bands, 149 irreducible k-points): 10 s on 4 vCPUs (Intel Xeon).", "BoltzTraP2, band interpolation and search for valleys (6 atoms, 7 bands, 149 irreducible k-points): 11 s on 4 vCPUs (Intel Xeon).", "Together these used 2.3 vCPU-hours."]}}